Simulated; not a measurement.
{"what": "Modifying a surface, as before an etch: S replaced by Cl, on a monolayer of MoS₂", "coverage": "4 exchanges in the cell, which is 2.9 per nm², or 1/4 for each (1×1) cell of the unreconstructed face", "series": "The coverage changes, through 2, 4, 8, 12 and 16 in the cell.", "method": "Plane-wave PAW DFT in our DFT code, with a smooth cutoff centred on 570 eV, a Γ-centred 3×3 mesh, a dipole correction, and Gaussian smearing of 0.02 eV, extrapolated to zero. Slabs and gases were relaxed in r²SCAN+rVV10. RPBE, rev-vdW-DF2 and HSE06 are single points on the r²SCAN+rVV10 structures and lattice, and of those only rev-vdW-DF2 has dispersion. The cell keeps the untreated lattice, so a modified layer can be strained. Energies have no zero-point, thermal or spin–orbit terms, and none is a barrier. Each slab's energy had a search for lower electronic states, spin-polarised ones included (a lighter one in HSE06). Each gas is the lowest of a few shapes, in each functional's own lowest spin, which needn't be the measured ground state.", "starting_surface": "Mo₁₆S₃₂, over 139.5 Å². The sheet has the bulk crystal's lattice, and its lowest plane of atoms is held.", "search": "Basin hopping with short anneals, on the learned potentials PET-MAD-XS and PET-MAD-S (1.6), which have no spin, tried 13,168 structures, with the added atoms on the surface, in its bonds and beneath it. The lowest structures at a neighbouring coverage (after a further search) and with other added elements were also tried here, first on a learned potential. The surface's own atoms could move, but none was added or lost beyond the exchange, which fixes only the net composition. A structure didn't count if a molecule had come off, if two like added atoms had bonded, if one lay among the held atoms, or if it stood over 6 Å above the starting top. DFT calculated 11 of them and relaxed 11, with PET-MAD-S choosing the optimiser's steps. DFT ranked them without spin, apart from the few that had a search for lower states, and then tried 7 of the others again with spin. The lowest in this cell needn't be the real surface's form, nor one that it can reach.", "known_errors": "This surface's values haven't been checked against measurements. On elemental metals, r²SCAN+rVV10 overbound 14 measured adatoms by a mean 12% of their bonds (0.41 eV), and RPBE erred by 5%. Against nine measured enthalpies of reactions among main-group gases, the bare electronic energies were off by a mean 2% (0.16 eV) in r²SCAN+rVV10, 8% in RPBE, 5% in rev-vdW-DF2 and 2% in HSE06. Against four of tungsten's fluorides, which also lack spin–orbit coupling, r²SCAN+rVV10 overbound by a mean 7% (0.9 eV). Removal energies haven't been checked against measurements, and aren't etch rates. They can jump by several eV between coverages, with how well the hole heals. Of about 1,600 whose remaining atoms another calculation also reached, a fifth were over 10% lower with the rest in its lowest known form. RPBE's removal energies can be far below the others'. In one test each on Si, TiN and HfO₂, relaxing the slabs in RPBE at its own volume raised them by 1, 5 and 19% (up to 0.65 eV), which closed under a fifth of that difference. A second search, twice as hard and from another seed, ended over 0.05 eV a cell above or below the first in 3 of 78 plain overlayers, and in 33 of 76 rebuilt layers. Those 33 differed by a median 3% of the mean reaction energy (0.04 eV), and four by over 10%. On the same structures and one k-point, VASP differed from our DFT code by a mean 0.7% in both 173 reaction energies (0.01 eV) and 100 removal energies (0.03 eV).", "lowest_structure_in_r²SCAN+rVV10": "The added atoms lie on the surface, and break none of its back bonds.", "reaction_energies_eV (negative is downhill)": [{"reaction": "S(surface) + HCl(g) + 1/2 H₂(g) → Cl(surface) + H₂S(g)", "mean_from_the_starting_surface": {"r²SCAN+rVV10": 1.66, "RPBE": 1.75, "rev-vdW-DF2": 1.73, "HSE06": 1.72}, "methods_on_its_sign": "they agree", "mean_from_2_to_4_in_the_cell": {"r²SCAN+rVV10": 1.63, "RPBE": 1.67, "rev-vdW-DF2": 1.65, "HSE06": 1.71}}, {"reaction": "S(surface) + 1/2 Cl₂(g) → Cl(surface) + 1/2 S₂(g)", "mean_from_the_starting_surface": {"r²SCAN+rVV10": 1.51, "RPBE": 1.61, "rev-vdW-DF2": 1.64, "HSE06": 1.68}, "methods_on_its_sign": "they agree"}], "taking_off_an_atom": {"about": "The energy to take one atom of the surface into the gas, alone or with ligands from within 5 Å. PET-MAD-S ranked up to 12 unlike atoms that have enough within that reach, mostly with only their own and the nearest others, and DFT relaxed what the easiest of those left behind. That had no further search, so each value is an upper bound on its reaction's energy in this cell. A lone atom was taken from a modified site. Bonds and moves are net changes, since a like atom can drop into the hole. Only these products were tried.", "from_this_surface": [{"leaves_as": "SCl₂(g)", "its_unpaired_electrons_in_r²SCAN+rVV10": 0, "energy_eV": {"r²SCAN+rVV10": 6.4, "RPBE": 3.98, "rev-vdW-DF2": 5.95, "HSE06": 5.65}, "methods_on_the_sign": "they agree", "bonds_cut": {"Mo–S": 3, "Mo–Cl": 6}, "its_ligands": "It had none of its 2 ligands, and took 2 from other atoms.", "atoms_tried": 2, "largest_move_of_the_rest_Å": 0.27}], "from_the_starting_surface": [{"leaves_as": "S(g)", "its_unpaired_electrons_in_r²SCAN+rVV10": 2, "energy_eV": {"r²SCAN+rVV10": 6.11, "RPBE": 5.17, "rev-vdW-DF2": 6.06, "HSE06": 5.93}, "methods_on_the_sign": "they agree", "bonds_cut": {"Mo–S": 3}, "atoms_tried": 1, "largest_move_of_the_rest_Å": 0.07}]}, "the_modified_layer": {"about": "All in r²SCAN+rVV10, as means over each group. For the surface's own atoms, two numbers are the values before and after the modification. Bonds are judged by distance. A back bond joins two of the starting surface's atoms, other than H and terminal groups, and counts as broken once it's 25% longer or another atom has gone into it. ICOHP (more negative for a stronger covalent bond, and not a bond energy) and the bond order ICOBI come from our DFT code's own, still provisional projection, and compare only between bonds of the same elements. Bader's charges are left out where their basins are in doubt. Löwdin's depend on the projection, and show only trends.", "added_atoms": [{"atoms": "4 Cl, bonded to 3 Mo", "height_over_those_Å": 1.82, "Bader_charge_e": -0.55, "Löwdin_charge_e": -0.19, "Cl–Mo": {"length_Å": 2.58, "range_Å": [2.47, 2.69], "ICOHP_eV": -1.98, "ICOBI": 0.32}}], "lowest_and_highest_added_atom_over_the_starting_top_Å": [0.17, 0.31], "mean_distance_to_the_nearest_like_added_atom_Å": {"Cl": 3.18}, "the_surface's_atoms": [{"atoms": "4 Mo, bonded to 1 Cl of the added atoms", "rise_Å": 0.01, "Bader_charge_e": [1.33, 1.3], "change_of_Löwdin_charge_e": 0.01, "back_bonds_an_atom": {"before": 6.0, "kept": 5.0, "lost_in_the_exchange": 1.0}, "kept_back_bonds": {"to": "S", "length_Å": [2.403, 2.409], "ICOHP_eV": [-3.46, -3.43], "ICOBI": [0.652, 0.655]}}, {"atoms": "4 Mo, bonded to 2 Cl of the added atoms", "rise_Å": -0.05, "Bader_charge_e": [1.33, 1.25], "change_of_Löwdin_charge_e": 0.0, "size_of_the_Hirshfeld_moment_μB": [0, 0.59], "back_bonds_an_atom": {"before": 6.0, "kept": 4.0, "lost_in_the_exchange": 2.0}, "kept_back_bonds": {"to": "S", "length_Å": [2.403, 2.383], "ICOHP_eV": [-3.46, -3.61], "ICOBI": [0.652, 0.691]}}], "broken_back_bonds_in_the_cell": 0, "the_cell's_net_and_summed_absolute_moments_μB": {"after": [0.0, 3.2]}}, "levels_eV": {"about": "The edges are the highest filled and lowest empty levels on the mesh, from the vacuum over the top face.", "edges": {"r²SCAN+rVV10": {"before": {"whole_slab": [-6.16, -4.4]}, "after": {"whole_slab": [-4.71, -4.35]}}, "HSE06": {"before": {"whole_slab": [-6.38, -4.23]}, "after": {"whole_slab": [-5.02, -4.14]}}}, "rise_of_the_vacuum_level_over_the_held_atoms'_potential": {"r²SCAN+rVV10": -0.13, "RPBE": -0.13, "rev-vdW-DF2": -0.12, "HSE06": -0.12}}, "other_structures": {"others_that_r²SCAN+rVV10_relaxed_to_within_0.01_to_0.2_eV_a_cell": 3, "some_with_other_sites_or_bonds (which needn't be the next lowest)": [{"r²SCAN+rVV10_energy_above_this_one_eV_a_cell": 0.03, "added_atoms": "3 Cl bonded to 3 Mo; 1 Cl bonded to 2 Mo. Broken bonds of the surface's own: 0."}]}, "structure": {"about": "Relaxed in r²SCAN+rVV10, in Cartesian Å, and without its 0 deepest atoms.", "cell": [[12.693, 0.0, 0.0], [-6.346, 10.992, 0.0], [0.0, 0.0, 23.0]], "added": ["Cl 9.52 3.52 5.43", "Cl 3.17 3.52 5.43", "Cl 6.35 3.61 5.30", "Cl 0.00 3.61 5.29"], "others": ["S 3.17 9.15 5.13", "S -3.17 9.15 5.12", "S 0.00 9.14 5.12", "S 6.35 9.15 5.12", "S 7.93 0.89 5.11", "S 4.76 0.89 5.11", "S 11.11 0.89 5.11", "S 1.58 0.89 5.11", "S 7.94 6.39 5.09", "S -1.59 6.38 5.09", "S 4.75 6.38 5.09", "S 1.59 6.38 5.09", "Mo 9.52 1.85 3.59", "Mo 3.17 1.85 3.58", "Mo 6.35 1.84 3.57", "Mo 1.59 10.07 3.57", "Mo 0.00 1.84 3.57", "Mo -1.59 10.07 3.57", "Mo 4.76 10.07 3.57", "Mo -4.76 10.07 3.56", "Mo 3.17 7.33 3.56", "Mo -3.17 7.33 3.56", "Mo 6.35 7.32 3.56", "Mo 0.00 7.32 3.56", "Mo 7.94 4.56 3.52", "Mo 4.75 4.56 3.52", "Mo -1.60 4.56 3.52", "Mo 1.60 4.56 3.52", "S 7.93 6.41 2.01", "S 7.93 0.92 2.01", "S 6.35 3.67 2.01", "S 4.76 6.41 2.01", "S 9.52 3.67 2.01", "S -1.59 6.41 2.01", "S 0.00 9.16 2.01", "S 3.17 9.16 2.01", "S 1.59 6.41 2.01", "S -3.17 9.16 2.01", "S 6.35 9.16 2.01", "S 3.17 3.67 2.01", "S 4.76 0.92 2.01", "S 11.10 0.92 2.01", "S 0.00 3.67 2.01", "S 1.59 0.92 2.00"]}, "run_times": ["r²SCAN+rVV10 relaxation of the starting surface in our DFT code, with other functionals' single points (48 atoms): 445 s on 16 vCPUs (AMD EPYC).", "r²SCAN+rVV10 relaxations of a gas in our DFT code, with other functionals' single points, 7 runs (1 to 3 atoms): 29 to 671 s each on 8 vCPUs (AMD EPYC).", "relaxations with the treatment undone, on the learned potential PET-MAD-S (1.6): 52 s on 16 vCPUs (Intel Xeon).", "r²SCAN+rVV10 relaxations of the surfaces that products leave behind, in our DFT code, with other functionals' single points, 2 runs (45 to 47 atoms): 593 to 4,949 s each on 16 vCPUs (AMD EPYC).", "HSE06 single points in our DFT code, from r²SCAN+rVV10's states (47 atoms): 60 s on one H100.", "basin hopping on the learned potentials PET-MAD-XS and PET-MAD-S (1.6), 3 runs (48 atoms): 479 to 744 s each on 16 vCPUs (AMD EPYC).", "r²SCAN+rVV10 relaxations of a coverage's candidates in our DFT code, with other functionals' single points, 2 runs (48 atoms): 7,736 to 13,679 s each on 16 vCPUs (AMD EPYC, Intel Xeon).", "relaxations with a learned potential, and not DFT (48 atoms): 2 s on one shared H100.", "HSE06 single points in our DFT code, from r²SCAN+rVV10's states (45 atoms): 2,267 s on 32 vCPUs (AMD EPYC)."]}